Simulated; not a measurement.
{"formula": "TlY(SO4)2", "space_group": "P-3m1", "property": "spin–orbit splittings at the band edges", "method": {"name": "r²SCAN with spin–orbit coupling", "program": "dft", "known_error": "In our tests on 11 semiconductors with no atom heavier than tellurium, r²SCAN's split-off energies were typically 5% under the measured ones (in Carrier and Wei, arXiv:cond-mat/0403409), while its gaps are usually too narrow, and its spin splittings have had only one test against measurement (Sakano et al., arXiv:1205.3005)."}, "notes": ["The bands, and so the gap, were made self-consistent with spin–orbit coupling, with no atom moved.", "The crystal has an inversion, which with time reversal keeps every level twofold, so no band's spins are split.", "The remaining notes are on the crystal's structure and ground state.", "The gap in r²SCAN is typically 20 to 30% too narrow, by our tests.", "With spin–orbit coupling a gap in r²SCAN is usually too narrow, so it needn't be nearer the real one than the gap without."], "caution": "The crystal's structure or ground state is in some doubt; see the notes after the results.", "values": {"r²SCAN_gap_without_the_coupling_eV": 5.51, "r²SCAN_gap_with_the_coupling_eV": 5.2, "valence_top_at": "M", "conduction_bottom_at": "A", "valence_spin_splitting_meV": 0, "valence_spin_splitting_coefficient_α_eV_Å": 0, "conduction_spin_splitting_meV": 0, "conduction_spin_splitting_coefficient_α_eV_Å": 0}, "structure": {"cell": {"a": 5.437, "c": 8.027}, "sites": [["Tl", "1a", 0, 0, 0], ["Y", "1b", 0, 0, 0.5], ["S", "2d", "1/3", "2/3", 0.2627], ["O", "2d", "1/3", "2/3", 0.0826], ["O", "6i", 0.186, 0.814, 0.3293]], "relaxed_in": "r²SCAN", "starting_structure": "a calculated one, made by putting other elements into a structure from the Materials Project or the Crystallography Open Database and relaxing it with the learned potential PET-OMat"}, "ground_state": {"method": "r²SCAN", "program": "dft", "energy_above_hull_meV_per_atom": 23, "magnetic_order": "none"}, "notes_on_the_results": {"notes": ["Without the coupling, neither edge is a threefold level that lies clear of the other bands, so no split-off energy is given.", "The remaining notes are on the crystal's structure and ground state.", "The crystal lies 23 meV per atom above another structure of this formula, one built by analogy with a form of TlBiS₂O₈, in space group C2/c."]}, "run_times": {"this_property": ["r²SCAN+SOC single point with band energies (12 atoms, 75 k-points, with a search for the band edges over many further k-points): 6 s on 16 vCPUs (AMD EPYC)."]}}